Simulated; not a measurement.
{"formula": "ZnAu2Cl8", "space_group": "C2/c", "property": "relaxed structure and formation energy", "method": {"name": "r²SCAN+rVV10", "program": "our DFT code", "known_error": "On crystals of molecules or chains in our tests, it missed measured formation enthalpies by 0.07 eV per atom and volumes by 3% on average. Its competing phases and elements may have used any of our builds. Put on one zero, their energies agreed within 0.13 meV per atom in nine of ten, but about one magnetic run in fifty ended in another state."}, "notes": ["A learned potential took the relaxation's first steps, and DFT finished it. No distortion of lower symmetry was looked for, except any that an order of spins or orbitals brings, so the crystal may be unstable against one.", "The values with spin–orbit coupling rest on a further run, with no atom moved. All the others leave it out. In our tests on six compounds, our DFT code and VASP differed by 0.01 eV per atom on average in the coupling's effect on the formation energy.", "The hull is built from a list of measured and predicted phases of these elements, in the same method. Most of those were relaxed by a learned potential and then loosely by DFT, which in a few left the potential's cell as it was.", "In our tests the cohesive energies of 22 transition metals missed by 0.4 eV per atom on average, and a compound carries its elements' errors in proportion.", "A label such as Cl1 counts that element's sites, in the structure's order.", "The formation energy is relative to hcp Zn, fcc Au and Cl₂ molecules.", "Our list of phases has no other structure of this formula, so none was compared.", "In our tests on compounds of Rh, Ir, Pd, Pt or Au with oxygen or a halogen, the gap in r²SCAN+rVV10 was typically 30 to 50% narrower than HSE06's, which may itself be too wide."], "structure": {"cell": {"a": 16.625, "b": 7.237, "c": 11.998, "beta": 131.26}, "sites": [["Zn", "4e", 0, 0.2413, 0.25], ["Au", "8f", 0.2392, 0.1018, 0.3591], ["Cl", "8f", 0.0827, 0.2121, 0.1402], ["Cl", "8f", 0.1062, 0.5047, 0.4159], ["Cl", "8f", 0.1384, 0.0134, 0.4214], ["Cl", "8f", 0.1654, 0.3023, 0.7049]], "relaxed_in": "r²SCAN+rVV10", "before_relaxation": {"source": "a guess, made by putting other elements into another crystal's structure, and relaxing or resizing it with learned potentials", "space_group": "C2/c", "cell": {"a": 17.117, "b": 7.653, "c": 12.55, "beta": 132.76}, "sites": [["Zn", "4e", 0, 0.2477, 0.25], ["Au", "8f", 0.2371, 0.1143, 0.3612], ["Cl", "8f", 0.0828, 0.2262, 0.147], ["Cl", "8f", 0.1101, 0.4941, 0.4181], ["Cl", "8f", 0.1361, 0.0272, 0.4141], ["Cl", "8f", 0.1695, 0.2941, 0.6972]]}}, "values": {"formation_energy_eV_per_atom": -0.736, "energy_above_hull_meV_per_atom": 0, "cohesive_energy_eV_per_atom": 2.54, "band_gap_eV": 1.69, "gap_is_direct": true, "least_direct_gap_eV": 1.69, "density_g_per_cm3": 4.55, "volume_Å3_per_atom": 24.66, "magnetic_order": "none", "formation_energy_with_spin_orbit_eV_per_atom": -0.746, "band_gap_with_spin_orbit_eV": 1.64, "least_direct_gap_with_spin_orbit_eV": 1.64, "dimensions_of_bonding": 1, "is_polar": false, "nearest_neighbours_Å": {"Au–Cl": 2.28, "Zn–Cl": 2.45}, "neighbours": {"Zn": "6 Cl (2 at 2.45, 2 at 2.46 and 2 at 2.47 Å) [ZnCl₆ octahedron, angles 79 to 98°]", "Au": "5 Cl (4 at 2.28 to 2.33 and 1 at 3.24 Å) [AuCl₄ square; 1 more Cl at 3.43 Å]", "Cl1": "1 Au at 2.30 Å and 1 Zn at 2.46 Å (Au–Cl–Zn 92°)", "Cl2": "1 Au at 2.31 Å and 1 Zn at 2.47 Å (Au–Cl–Zn 110°)", "Cl3": "1 Au at 2.33 Å and 1 Zn at 2.45 Å (Au–Cl–Zn 91°)", "Cl4": "2 Au at 2.28 and 3.24 Å (112° apart)"}, "shortest_distances_of_other_pairs_Å": {"Zn–Au": 3.42, "Au–Au": 3.81}, "lowest_mixture_of_other_formulas": [{"formula": "AuCl3", "space_group": "P2_1/c", "share_of_atoms": 0.727, "formation_energy_eV_per_atom": -0.454, "structure_is_from": "the Materials Project"}, {"formula": "ZnCl2", "space_group": "P4_2/nmc", "share_of_atoms": 0.273, "formation_energy_eV_per_atom": -1.424, "structure_is_from": "the Materials Project"}], "energy_above_that_mixture_meV_per_atom": -17}, "notes_on_the_results": {"notes": ["Through its 6 Cl, Zn shares edges with 2 Au, and corners with 2 Au. Through its 5 Cl, Au shares an edge with 1 Zn, and corners with 1 Zn and 2 Au (Au–Cl–Au 112°).", "The strongest bonds, judged by their lengths, form chains, and the shortest contact between those is Au–Cl at 3.24 Å.", "No moments survive from a start with parallel spins.", "The band gap is direct, at a point near k = (0.54, 0, −0.09). The valence bands are as high at the zone-boundary point k = (1, 0, 0), to within 0.01 eV. The conduction bands are as low at the zone-boundary point k = (0.5, 0.5, 0), to within 0.01 eV. Here k is in the reciprocal axes of the conventional cell."]}, "run_times": {"relaxation_and_ground_state": ["The learned potential PET-MAD, first guess at the structure, which DFT may not use (22 atoms): 11 s on 4 vCPUs (AMD EPYC).", "Our DFT code, r²SCAN+rVV10 single point (22 atoms, 18 k-points, spin-polarised): 15 s on 16 vCPUs (Intel Xeon).", "Our DFT code, r²SCAN+rVV10 single point (22 atoms, 16 k-points): 9 s on 4 vCPUs (Intel Xeon).", "Our DFT code, r²SCAN+rVV10 relaxation, 2 runs (22 atoms): 14 s (18 k-points, 7 steps) and 24 s (75 k-points, 2 steps) on 16 vCPUs (Intel Xeon).", "Our DFT code, r²SCAN+rVV10 single point with band energies, 3 runs (22 atoms, 24 k-points): from 8 s (bands at 10 k-points) to 22 s (bands at 56 k-points) on 16 vCPUs (Intel Xeon), summing to 50 s.", "Our DFT code, r²SCAN+rVV10+SOC single point with band energies (22 atoms, 16 k-points, bands at 11 k-points): 18 s on 16 vCPUs (Intel Xeon).", "Together these used 34 vCPU-minutes."]}}